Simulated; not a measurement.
{"material": "amorphous Al₀.₇Ti₀.₃O₁.₆₅ on monolayer WSe₂", "family": "amorphous insulators on monolayer channels", "design": {"channel": "WSe2", "host": "Al", "guest": "Ti", "share": 0.3, "nitrogen": 0}, "what": "one periodic stack of amorphous Al₀.₇Ti₀.₃O₁.₆₅ and monolayer WSe₂, with two interfaces", "formula": "Al36Ti16W12H8O90Se24", "method": "A stack is periodic, with one perfect trigonal prismatic sheet of 12 formula units between the two faces of a film of the insulator. The film was melted and quenched alone by the learned potential PET-MAD, with every mass set to 25 u, and four hydrogens on each face, which extra anions balance (two H₂O in an oxide). Restraints kept it within 21 Å, the anions apart, and each hydrogen on an anion near its face. That potential, with D3's dispersion, laid the sheet on the film and set the stack's height. Then r²SCAN+rVV10 relaxed its atoms for up to about eight steps at Γ, and r²SCAN at one other k-point lined up the sheet and the film's middle by the potentials at their atoms. The insulator's edges are medians over 6 cells of the glass alone, which PET-MAD quenched and r²SCAN relaxed. They are from PBE0 with 1/ε∞ of exact exchange, in one snapshot of PET-MAD's zero-point and 300 K vibrations. The sheet is cut from the 2H crystal, as r²SCAN+rVV10 relaxes that. Its edges are the free sheet's in HSE06, each moved as spin–orbit coupling moves r²SCAN's. The code is our DFT code, but for the crystal, the spin–orbit shifts and the glass's ε∞, which are VASP's.", "check_against_measurements": {"summary": "This method failed its check, against 20 barriers for holes by photoemission on MoS₂ and WS₂ of one or more layers. A change of insulator was 1.31 eV off (root mean square), where 0.5 was allowed and predicting no change gives 1.28. The values were 1.0 eV off, and the worst, one each of TiO₂ and ZnO, 2.5 eV. Three changes of channel on silica were 0.95 eV off, against 0.57. Six conduction edges by internal photoemission were from 0.4 eV too low to 1.4 eV too high. These figures are from before hydrogen was tethered to the anions in the melt. The channel's gap, which the barrier for electrons subtracts, is unchecked, as are the density, the permittivity and the bonds.", "properties": {}}, "caveats": ["The barriers rest on the dipoles of the film's faces, which the potential and the assumed amount of hydrogen set, and the standard errors leave that out. The potential feels no long-range field, and nothing keeps a film unpolarised. So a stack's barriers are for the film's middle, between faces whose own can differ by 2 eV. An insulator that is grown on a sheet may meet it quite differently, and its screening of the sheet's gap isn't included.", "A stack has a gap if r²SCAN gives it over 0.3 eV at its one k-point. The others are averaged in, and the mean is unsound if they are the majority.", "By our own rule, a cell is partly crystallised if its cations' strongest Bragg peak is over half a perfect crystal's. Glassy ones have 0.15 to 0.4 of it, and some lie between.", "The hybrid's gaps of these glasses can miss those of real films by about 2 eV either way. Silica's is 9.9 eV against a measured 8.9 (Afanas'ev and Stesmans, 2000).", "The quick quench leaves defects in some films, such as molecules of water, or silicon with under four anions."], "this_stack": {"electron_barrier_ev": -0.161, "hole_barrier_ev": 4.459, "r2scan_gap_at_one_k_point_ev": 0.542}, "mean_of_all_stacks": {"electron_barrier_ev": 0.297, "hole_barrier_ev": 3.999, "percent_with_a_gap": 87.5}, "partly_crystallised": false, "strongest_bragg_peak_of_the_cations": 0.194, "closest_pair_across_without_hydrogen": {"atoms": "Se–O", "angstrom": 2.89}, "hydrogens_on_no_anion": 0, "oxygens_with_two_or_more_hydrogens": 0, "quench_ps": 14.4, "structure_from_learned_potential": {"lattice_angstrom": [[11.424, 0.0, 0.0], [-5.712, 9.894, 0.0], [0.0, 0.0, 26.4]], "sites_fractional": [["W", 0.1752, 0.6942, 0.0618], ["Se", 0.8422, 0.3592, 0.9974], ["Se", 0.841, 0.3584, 0.1235], ["W", 0.3415, 0.0254, 0.0607], ["Se", 0.0092, 0.6916, 0.9976], ["Se", 0.0069, 0.6924, 0.1241], ["W", 0.1747, 0.1921, 0.0604], ["Se", 0.8425, 0.8589, 0.9978], ["Se", 0.843, 0.8591, 0.1225], ["W", 0.3421, 0.5269, 0.0612], ["Se", 0.0086, 0.1934, 0.9974], ["Se", 0.0082, 0.1926, 0.1231], ["W", 0.5083, 0.8594, 0.0608], ["Se", 0.1754, 0.5289, 0.9994], ["Se", 0.175, 0.5259, 0.1243], ["W", 0.5085, 0.3586, 0.0606], ["Se", 0.1756, 0.026, 0.9972], ["Se", 0.1746, 0.0257, 0.1235], ["W", 0.675, 0.6917, 0.0604], ["Se", 0.3414, 0.3598, 0.998], ["Se", 0.3413, 0.3587, 0.1235], ["W", 0.8421, 0.0263, 0.0603], ["Se", 0.5081, 0.6924, 0.9977], ["Se", 0.5098, 0.6933, 0.1237], ["W", 0.6743, 0.1925, 0.0602], ["Se", 0.3413, 0.8584, 0.9979], ["Se", 0.343, 0.8605, 0.1245], ["W", 0.8411, 0.5254, 0.0606], ["Se", 0.5077, 0.1919, 0.9972], ["Se", 0.5081, 0.192, 0.1237], ["W", 0.0097, 0.8588, 0.0602], ["Se", 0.6747, 0.525, 0.9974], ["Se", 0.6745, 0.5257, 0.1238], ["W", 0.0084, 0.3598, 0.0607], ["Se", 0.6751, 0.0253, 0.9974], ["Se", 0.6756, 0.0268, 0.1231], ["O", 0.9855, 0.897, 0.3157], ["O", 0.689, 0.8253, 0.5745], ["Ti", 0.1645, 0.3965, 0.4498], ["Al", 0.1947, 0.1479, 0.3951], ["O", 0.2027, 0.7008, 0.6684], ["O", 0.5165, 0.9956, 0.4818], ["Al", 0.3171, 0.3829, 0.3437], ["O", 0.4986, 0.5271, 0.5669], ["Al", 0.4422, 0.8291, 0.4559], ["Al", 0.641, 0.6838, 0.3305], ["O", 0.4668, 0.3305, 0.6174], ["Al", 0.4846, 0.3058, 0.4379], ["Al", 0.8311, 0.9152, 0.5368], ["O", 0.0188, 0.0886, 0.2352], ["O", 0.8507, 0.897, 0.6543], ["O", 0.9048, 0.1312, 0.3206], ["O", 0.3943, 0.8967, 0.7601], ["Al", 0.708, 0.1947, 0.546], ["O", 0.0636, 0.8078, 0.8298], ["O", 0.8239, 0.4629, 0.6819], ["Ti", 0.8633, 0.9692, 0.7211], ["O", 0.6339, 0.6158, 0.6557], ["O", 0.1575, 0.8644, 0.7272], ["O", 0.5995, 0.1185, 0.7511], ["Al", 0.872, 0.1996, 0.7774], ["Al", 0.2462, 0.762, 0.7312], ["O", 0.9302, 0.3942, 0.3661], ["O", 0.7345, 0.8467, 0.8834], ["O", 0.2831, 0.8165, 0.4373], ["O", 0.2509, 0.0082, 0.5371], ["Al", 0.7227, 0.8623, 0.8203], ["O", 0.5627, 0.8345, 0.4123], ["O", 0.9994, 0.0254, 0.3984], ["O", 0.5778, 0.997, 0.2855], ["O", 0.1121, 0.6934, 0.5156], ["Al", 0.2718, 0.9727, 0.6043], ["O", 0.4496, 0.7156, 0.2459], ["Ti", 0.5988, 0.9695, 0.3493], ["Ti", 0.8885, 0.3669, 0.6418], ["Al", 0.5628, 0.3857, 0.557], ["O", 0.1592, 0.215, 0.4544], ["O", 0.3442, 0.1386, 0.7592], ["Al", 0.9764, 0.8711, 0.6228], ["Al", 0.4707, 0.4866, 0.6308], ["Al", 0.1295, 0.6955, 0.8387], ["Al", 0.95, 0.5111, 0.7807], ["O", 0.4753, 0.0119, 0.3822], ["O", 0.8679, 0.2747, 0.5785], ["O", 0.509, 0.3921, 0.4942], ["O", 0.4421, 0.466, 0.7595], ["O", 0.9522, 0.2377, 0.4319], ["O", 0.8381, 0.3376, 0.7621], ["O", 0.0294, 0.7129, 0.3776], ["Al", 0.6648, 0.7908, 0.6417], ["O", 0.2685, 0.7613, 0.8764], ["O", 0.7194, 0.4772, 0.5875], ["O", 0.4591, 0.7429, 0.5094], ["O", 0.0416, 0.8275, 0.462], ["Al", 0.3244, 0.6443, 0.6516], ["O", 0.1979, 0.9962, 0.3874], ["Ti", 0.8174, 0.378, 0.4287], ["O", 0.4182, 0.1274, 0.4546], ["O", 0.5547, 0.2088, 0.5544], ["O", 0.6607, 0.8871, 0.702], ["O", 0.0891, 0.3913, 0.5188], ["O", 0.9506, 0.8662, 0.5559], ["Ti", 0.5762, 0.926, 0.7519], ["Al", 0.0577, 0.6811, 0.6386], ["O", 0.639, 0.8371, 0.3211], ["Al", 0.5224, 0.2244, 0.6464], ["Al", 0.1669, 0.3228, 0.6633], ["O", 0.012, 0.5154, 0.8457], ["Ti", 0.0191, 0.0726, 0.3029], ["O", 0.2616, 0.5194, 0.8148], ["O", 0.5519, 0.7762, 0.7967], ["O", 0.9208, 0.7092, 0.6524], ["O", 0.7428, 0.0185, 0.7918], ["Ti", 0.4849, 0.5781, 0.5042], ["Al", 0.7603, 0.5587, 0.6458], ["O", 0.941, 0.0966, 0.5285], ["O", 0.2254, 0.6121, 0.32], ["Al", 0.0078, 0.2478, 0.5621], ["Al", 0.594, 0.131, 0.4327], ["Al", 0.3247, 0.9766, 0.4118], ["Al", 0.5964, 0.8638, 0.2576], ["Al", 0.6916, 0.7948, 0.4299], ["Al", 0.4024, 0.3077, 0.736], ["O", 0.8306, 0.8399, 0.7783], ["O", 0.1217, 0.8133, 0.5955], ["O", 0.1583, 0.4, 0.9075], ["O", 0.2581, 0.6145, 0.5858], ["Al", 0.6942, 0.289, 0.7199], ["Al", 0.422, 0.0553, 0.5209], ["Al", 0.4374, 0.0635, 0.7808], ["O", 0.3245, 0.4835, 0.6551], ["O", 0.7385, 0.9099, 0.22], ["O", 0.1086, 0.2427, 0.6072], ["Ti", 0.9812, 0.8454, 0.3791], ["O", 0.3739, 0.0685, 0.6562], ["O", 0.4924, 0.7667, 0.6296], ["O", 0.032, 0.3729, 0.671], ["Ti", 0.4015, 0.596, 0.7752], ["O", 0.1383, 0.0069, 0.6385], ["Al", 0.8905, 0.223, 0.3681], ["Ti", 0.2018, 0.0454, 0.7042], ["O", 0.8108, 0.9194, 0.4696], ["Ti", 0.5208, 0.8662, 0.5679], ["O", 0.2473, 0.2449, 0.7002], ["O", 0.9955, 0.2679, 0.8206], ["O", 0.0348, 0.9873, 0.7321], ["O", 0.3708, 0.3008, 0.3915], ["O", 0.4001, 0.9328, 0.5741], ["O", 0.1849, 0.1963, 0.3299], ["O", 0.1269, 0.5431, 0.4314], ["Al", 0.3562, 0.6016, 0.2914], ["O", 0.6835, 0.227, 0.655], ["O", 0.9121, 0.1415, 0.7208], ["O", 0.3613, 0.676, 0.7217], ["O", 0.5539, 0.3183, 0.7085], ["O", 0.3361, 0.4941, 0.4631], ["O", 0.7692, 0.7514, 0.3809], ["O", 0.442, 0.0596, 0.8461], ["Ti", 0.9857, 0.8008, 0.7714], ["Al", 0.1162, 0.5081, 0.3645], ["O", 0.7198, 0.1293, 0.3869], ["O", 0.8853, 0.6199, 0.7666], ["O", 0.6629, 0.0304, 0.5635], ["Ti", 0.1158, 0.5557, 0.5495], ["O", 0.2912, 0.4224, 0.2771], ["O", 0.6324, 0.6564, 0.4695], ["O", 0.7026, 0.6451, 0.2775], ["O", 0.9949, 0.5313, 0.6024], ["O", 0.1258, 0.6433, 0.772], ["Ti", 0.9692, 0.0994, 0.4562], ["O", 0.4602, 0.5615, 0.3378], ["O", 0.6355, 0.3131, 0.4116], ["Ti", 0.0766, 0.6904, 0.4417], ["Al", 0.0898, 0.847, 0.5283], ["O", 0.8907, 0.5333, 0.4551], ["Al", 0.1042, 0.4186, 0.8482], ["O", 0.7375, 0.2396, 0.4799], ["O", 0.1808, 0.3937, 0.3768], ["H", 0.2097, 0.3622, 0.2592], ["H", 0.6407, 0.569, 0.2575], ["H", 0.7586, 0.8372, 0.2221], ["H", 0.925, 0.046, 0.2228], ["H", 0.3323, 0.8568, 0.8729], ["H", 0.402, 0.1007, 0.8659], ["H", 0.8185, 0.869, 0.8994], ["H", 0.2528, 0.4624, 0.9119]]}, "structure_after_r2scan": {"lattice_angstrom": [[11.424, 0.0, 0.0], [-5.712, 9.894, 0.0], [0.0, 0.0, 26.4]], "sites_fractional": [["W", 0.2116, 0.7517, 0.06], ["Se", 0.8788, 0.4177, 0.9958], ["Se", 0.8776, 0.4177, 0.1225], ["W", 0.3783, 0.0846, 0.0593], ["Se", 0.0458, 0.7504, 0.9958], ["Se", 0.0442, 0.7509, 0.1227], ["W", 0.2104, 0.2503, 0.0594], ["Se", 0.8789, 0.9184, 0.9966], ["Se", 0.8796, 0.9168, 0.1213], ["W", 0.3777, 0.5847, 0.0598], ["Se", 0.043, 0.2499, 0.9965], ["Se", 0.0445, 0.2515, 0.1228], ["W", 0.545, 0.9178, 0.0595], ["Se", 0.2112, 0.5861, 0.9971], ["Se", 0.2113, 0.5844, 0.1233], ["W", 0.5447, 0.4178, 0.0592], ["Se", 0.2123, 0.085, 0.9957], ["Se", 0.2117, 0.084, 0.1226], ["W", 0.7103, 0.7499, 0.0589], ["Se", 0.3772, 0.4177, 0.9964], ["Se", 0.3778, 0.4172, 0.1227], ["W", 0.8773, 0.0848, 0.0597], ["Se", 0.5433, 0.7505, 0.996], ["Se", 0.545, 0.7509, 0.1225], ["W", 0.7115, 0.2508, 0.0591], ["Se", 0.378, 0.9174, 0.9962], ["Se", 0.3788, 0.9185, 0.123], ["W", 0.8781, 0.5845, 0.0591], ["Se", 0.5448, 0.251, 0.9959], ["Se", 0.5452, 0.2514, 0.1224], ["W", 0.0467, 0.9174, 0.0589], ["Se", 0.7111, 0.584, 0.9956], ["Se", 0.7112, 0.5842, 0.1224], ["W", 0.0448, 0.4178, 0.0595], ["Se", 0.7113, 0.0839, 0.9959], ["Se", 0.711, 0.0849, 0.1229], ["O", 0.9784, 0.8907, 0.3136], ["O", 0.6798, 0.8108, 0.5759], ["Ti", 0.1526, 0.3812, 0.4497], ["Al", 0.1829, 0.1322, 0.3957], ["O", 0.194, 0.6852, 0.6682], ["O", 0.5082, 0.9819, 0.4819], ["Al", 0.3079, 0.3683, 0.3441], ["O", 0.4887, 0.513, 0.5676], ["Al", 0.4323, 0.8145, 0.4568], ["Al", 0.6297, 0.6652, 0.3316], ["O", 0.4575, 0.3151, 0.6177], ["Al", 0.4738, 0.29, 0.4383], ["Al", 0.8211, 0.9008, 0.5379], ["O", 0.0499, 0.1179, 0.2334], ["O", 0.8401, 0.8819, 0.6559], ["O", 0.9011, 0.123, 0.3192], ["O", 0.3837, 0.882, 0.7595], ["Al", 0.6997, 0.1811, 0.5455], ["O", 0.0553, 0.7933, 0.8291], ["O", 0.8155, 0.4486, 0.6823], ["Ti", 0.8516, 0.9531, 0.7234], ["O", 0.6238, 0.6001, 0.6563], ["O", 0.1473, 0.8484, 0.7264], ["O", 0.5905, 0.1035, 0.752], ["Al", 0.8535, 0.18, 0.7813], ["Al", 0.236, 0.746, 0.7313], ["O", 0.9189, 0.378, 0.3665], ["O", 0.7169, 0.8168, 0.8848], ["O", 0.2731, 0.8025, 0.4383], ["O", 0.242, 0.9922, 0.5377], ["Al", 0.7096, 0.8422, 0.8227], ["O", 0.5516, 0.8174, 0.4134], ["O", 0.9863, 0.0067, 0.4002], ["O", 0.5686, 0.9799, 0.2866], ["O", 0.1004, 0.6759, 0.5159], ["Al", 0.2621, 0.957, 0.6048], ["O", 0.4533, 0.7015, 0.2478], ["Ti", 0.5856, 0.9499, 0.3497], ["Ti", 0.878, 0.3513, 0.6427], ["Al", 0.5539, 0.3706, 0.5574], ["O", 0.1483, 0.1997, 0.455], ["O", 0.3343, 0.1216, 0.7595], ["Al", 0.965, 0.8566, 0.6243], ["Al", 0.4609, 0.4708, 0.6313], ["Al", 0.1206, 0.6804, 0.8379], ["Al", 0.9372, 0.4966, 0.7809], ["O", 0.4646, 0.9966, 0.3827], ["O", 0.8587, 0.2609, 0.5789], ["O", 0.5, 0.3762, 0.4949], ["O", 0.4314, 0.449, 0.7598], ["O", 0.9421, 0.2203, 0.4316], ["O", 0.8262, 0.3222, 0.7632], ["O", 0.0187, 0.701, 0.3775], ["Al", 0.655, 0.7761, 0.6431], ["O", 0.2695, 0.7422, 0.8688], ["O", 0.7101, 0.4625, 0.5881], ["O", 0.4503, 0.7292, 0.5105], ["O", 0.0315, 0.8116, 0.4638], ["Al", 0.3151, 0.6295, 0.6516], ["O", 0.1868, 0.9814, 0.388], ["Ti", 0.8069, 0.3653, 0.4281], ["O", 0.4077, 0.1122, 0.4551], ["O", 0.5466, 0.1942, 0.5542], ["O", 0.6493, 0.8697, 0.7031], ["O", 0.0757, 0.3751, 0.5184], ["O", 0.9406, 0.8516, 0.5572], ["Ti", 0.5606, 0.9017, 0.7538], ["Al", 0.0481, 0.666, 0.6394], ["O", 0.6352, 0.8231, 0.3226], ["Al", 0.5124, 0.2092, 0.6474], ["Al", 0.1579, 0.3075, 0.6636], ["O", 1.0, 0.5025, 0.8451], ["Ti", 0.0143, 0.0674, 0.2985], ["O", 0.24, 0.4965, 0.8097], ["O", 0.5394, 0.7557, 0.7975], ["O", 0.911, 0.6941, 0.6525], ["O", 0.7262, 0.9971, 0.7943], ["Ti", 0.4745, 0.5633, 0.5048], ["Al", 0.7506, 0.5436, 0.6465], ["O", 0.9306, 0.0817, 0.5293], ["O", 0.2169, 0.5956, 0.3195], ["Al", 0.9985, 0.2337, 0.5624], ["Al", 0.5855, 0.1158, 0.4322], ["Al", 0.3138, 0.9618, 0.412], ["Al", 0.5978, 0.8527, 0.2581], ["Al", 0.6817, 0.7793, 0.4307], ["Al", 0.3917, 0.2906, 0.7368], ["O", 0.8192, 0.8255, 0.7792], ["O", 0.1133, 0.797, 0.5959], ["O", 0.1635, 0.4106, 0.9067], ["O", 0.2469, 0.5962, 0.5858], ["Al", 0.6831, 0.2713, 0.7211], ["Al", 0.4131, 0.041, 0.5209], ["Al", 0.4291, 0.0482, 0.7818], ["O", 0.3152, 0.4689, 0.6557], ["O", 0.7483, 0.9243, 0.225], ["O", 0.1026, 0.2313, 0.6066], ["Ti", 0.9681, 0.8329, 0.376], ["O", 0.364, 0.0535, 0.6565], ["O", 0.4826, 0.7516, 0.6297], ["O", 0.0213, 0.355, 0.6714], ["Ti", 0.3878, 0.5767, 0.7753], ["O", 0.128, 0.9906, 0.639], ["Al", 0.8794, 0.2066, 0.3679], ["Ti", 0.1918, 0.028, 0.7048], ["O", 0.7982, 0.9035, 0.4711], ["Ti", 0.5135, 0.853, 0.5683], ["O", 0.2377, 0.229, 0.7004], ["O", 0.9756, 0.2495, 0.8253], ["O", 0.0246, 0.9717, 0.7326], ["O", 0.3596, 0.2855, 0.3924], ["O", 0.3924, 0.9186, 0.5747], ["O", 0.1731, 0.1816, 0.3314], ["O", 0.1138, 0.5274, 0.431], ["Al", 0.3487, 0.5861, 0.2908], ["O", 0.6737, 0.2121, 0.6556], ["O", 0.8985, 0.1248, 0.7248], ["O", 0.3553, 0.6649, 0.7219], ["O", 0.5442, 0.303, 0.7092], ["O", 0.3237, 0.4792, 0.4649], ["O", 0.7621, 0.7386, 0.3818], ["O", 0.4328, 0.0346, 0.8463], ["Ti", 0.9743, 0.785, 0.7719], ["Al", 0.1057, 0.493, 0.3638], ["O", 0.7095, 0.11, 0.387], ["O", 0.8717, 0.6051, 0.7667], ["O", 0.6568, 0.017, 0.5627], ["Ti", 0.1034, 0.539, 0.5499], ["O", 0.2862, 0.4072, 0.2777], ["O", 0.6209, 0.6388, 0.4693], ["O", 0.698, 0.6111, 0.2865], ["O", 0.9848, 0.516, 0.6033], ["O", 0.1116, 0.6275, 0.7705], ["Ti", 0.959, 0.083, 0.4571], ["O", 0.4489, 0.548, 0.3403], ["O", 0.6239, 0.2958, 0.4112], ["Ti", 0.0653, 0.6773, 0.4414], ["Al", 0.0797, 0.8306, 0.5296], ["O", 0.8786, 0.5204, 0.4546], ["Al", 0.0896, 0.4042, 0.8493], ["O", 0.7295, 0.2268, 0.4795], ["O", 0.1711, 0.3796, 0.3774], ["H", 0.2171, 0.3442, 0.2551], ["H", 0.6473, 0.552, 0.2593], ["H", 0.7636, 0.8635, 0.2044], ["H", 0.97, 0.0967, 0.2136], ["H", 0.3317, 0.8385, 0.8703], ["H", 0.4242, 0.0896, 0.8716], ["H", 0.7937, 0.8547, 0.9069], ["H", 0.2513, 0.4896, 0.9102]]}, "definitions": "The barrier for holes is the channel's valence edge less the insulator's, and that for electrons is the insulator's conduction edge less the channel's. By our own rule, the glass's valence edge passes over one filled level for every 20 anions, which in oxides usually puts it 0.2 to 0.7 eV under the highest, and with nitrogen can put it further. Its conduction edge passes over up to as many empty levels that are spread over fewer than ten atoms.", "run_times": ["r²SCAN and HSE06 on the channel in our DFT code, 2 runs (3 to 12 atoms): 24 to 45 s each on 16 vCPUs (AMD EPYC, Intel Xeon).", "melt, quench and vibrations of the glass with PET-MAD, 6 runs (114 atoms): 2,612 to 3,048 s each on 4 vCPUs (AMD EPYC).", "r²SCAN relaxation of the glass in our DFT code, 6 runs (114 atoms): 104 to 600 s each on 16 vCPUs (AMD EPYC, Intel Xeon).", "levels of the glass in our DFT code, once with HSE06 and twice with dielectric-dependent PBE0, 6 runs (114 atoms): 201 to 953 s each on 16 vCPUs (AMD EPYC).", "melt and quench of the film with PET-MAD, 16 runs (150 atoms): 995 to 2,243 s each on 4 vCPUs (AMD EPYC, Intel Xeon).", "relaxation of the sheet on the film with PET-MAD and D3, 16 runs (186 atoms): 412 to 1,109 s each on 4 vCPUs (AMD EPYC).", "r²SCAN+rVV10 relaxation of the stack in our DFT code, 16 runs (186 atoms): 77 to 430 s each on 16 vCPUs (AMD EPYC, Intel Xeon)."]}